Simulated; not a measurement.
{"formula": "Cs3Pu2Br9", "space_group": "P-3m1", "property": "magnetic ground state among collinear orders", "method": {"name": "r²SCAN+rVV10", "program": "dft", "known_error": "On compounds of Ce, Yb and the actinides in our tests, it told rightly whether a magnet has a net moment or is an antiferromagnet in 29 of 41, and gave moments to 30 of 43 that have no magnetic order."}, "notes": ["The moments are spins alone, and a site's is that within a sphere whose radius is about 0.4 of its atom's shortest bond.", "The values with spin–orbit coupling rest on a further run, with no atom moved and the spins started along c. All the others leave it out. A small change in an actinide's spin doesn't show that the coupling matters little.", "A partly filled 5f shell has several states in r²SCAN, and a calculation can end in one that is up to 0.1 eV per atom above the lowest, with another gap and another ranking of the magnetic orders.", "The moments on plutonium are the spins alone, without the orbital moment, which opposes the spin and is usually as large or larger. The real moments on plutonium, and their order, may be quite different, or they may vanish. With five 5f electrons plutonium's real moment is about 1 μB at most, and with six it is zero, so a larger spin here doesn't mean a larger real moment.", "r²SCAN puts the filled 5f levels of plutonium too high and the empty ones too low, so the real gap may be much wider than r²SCAN's, as it was by 1.5 to 2 eV in our tests of three dioxides.", "With spin–orbit coupling a gap in r²SCAN+rVV10 is usually too narrow, so it needn't be nearer the real one than the gap without."], "caution": "Some of these results are doubtful; see the notes after them.", "structure": {"cell": {"a": 7.891, "c": 9.869}, "sites": [["Cs", "1a", 0, 0, 0], ["Cs", "2d", "1/3", "2/3", 0.3518], ["Pu", "2d", "1/3", "2/3", 0.8123], ["Br", "3e", 0.5, 0, 0], ["Br", "6i", 0.1616, 0.8384, 0.6645]], "relaxed_in": "r²SCAN+rVV10", "starting_structure": "a calculated one, made by putting other elements into a structure from the Materials Project or the Crystallography Open Database and relaxing it with the learned potential PET-OMat"}, "values": {"magnetic_order": "antiferromagnetic", "kind_of_order_is_decided_in_this_method": true, "net_moment_μB_per_formula_unit": 0.0, "site_moments_μB": {"Pu": [4.74, -4.74]}, "with_spin_orbit": {"sizes_of_spin_moments_μB": {"Pu": 4.57}}, "without_it_on_the_same_k_points": {"sizes_of_spin_moments_μB": {"Pu": 4.74}}, "list_of_orders_from_another_structure_or_filling": [{"order": "the ground state's order (spins opposed in 2/3 of the Pu–Pu pairs at 5.85 Å and 1/3 at 7.62 Å)", "energy_meV_per_magnetic_atom": -250}, {"order": "spins opposed in 2/3 of the Pu–Pu pairs at 5.85 Å and 2/3 at 7.62 Å", "energy_meV_per_magnetic_atom": -249}, {"order": "spins opposed in 1/3 of the Pu–Pu pairs at 5.85 Å and 1/3 at 7.62 Å", "energy_meV_per_magnetic_atom": -236}, {"order": "spins opposed in 1/3 of the Pu–Pu pairs at 5.85 Å and 2/3 at 7.62 Å", "energy_meV_per_magnetic_atom": -236}, {"order": "spins opposed in all of the Pu–Pu pairs at 5.85 Å and none at 7.62 Å", "energy_meV_per_magnetic_atom": -178}, {"order": "parallel spins", "energy_meV_per_magnetic_atom": 0}]}, "ground_state": {"method": "r²SCAN+rVV10", "program": "dft", "energy_above_hull_meV_per_atom": 24}, "notes_on_the_results": {"notes": ["By their coarse meshes of k-points, the list's energies can be several meV off.", "Another structure of this formula, one from Alexandria in space group R-3c, lies 16 meV per atom below the crystal.", "Spins are opposed in 2/3 of the Pu–Pu pairs at 5.87 Å and in 1/3 at 7.67 Å. The spins form (101) layers 1.6 to 4.0 Å apart, two up and two down. The pairs that Br bridges at over 140° are Pu–Br–Pu at 5.87 Å (180°), 2/3 opposed.", "This is the lowest state found from ten collinear starts. The list's distances and energies, per Pu, are from rougher runs with fewer k-points, on the structure to which parallel spins first relaxed. With the two compared states relaxed and with the full k-points, this state lies 22 meV per Pu below parallel spins. The list leaves out further states, from −178 up. In the list, the state at 0 is a metal.", "The starting structure's symmetry leaves electrons in a partly filled degenerate level, which this order's lower symmetry splits. Parallel spins weren't found with it split alike, so the difference between the two isn't a coupling of spins alone.", "Spin–orbit coupling, which the search of orders leaves out, splits an f shell's levels by itself, so the real crystal may gain nothing by distorting.", "In its magnetic order, a distortion strains the crystal by up to 0.3% and shifts atoms by up to 0.05 Å, which is averaged out in the structure that is given. Before that averaging, Pu has 6 Br at 2.76 to 2.96 Å.", "The list is from before parallel spins gained 240 meV per Pu, so its differences hold much of that gain, and aren't couplings of the spins."]}}